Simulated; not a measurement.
{"formula": "C12H9Cl4NO2", "space_group": "P-1", "property": "effective masses", "method": {"name": "r²SCAN+rVV10 without spin–orbit coupling or phonons, as the bare bands' conductivity masses, averaged over each edge's carriers at 300 K", "program": "The DFT code and BoltzTraP2 26.3.1"}, "notes": ["A carrier's mass is the harmonic mean over directions.", "The distance to the next band is the least at one k-point, among the states within 0.1 eV of the edge.", "A density-of-states mass gives the effective density of states at 300 K, and can lie under the conductivity mass where a band isn't parabolic.", "Values are capped at 50 mₑ. A heavier mass is only rough, and the interpolation's noise can make it far too light.", "Coordinates of k are in the reciprocal axes of the conventional cell.", "The remaining notes are on the crystal's structure and ground state.", "In a crystal of molecules, the gap in r²SCAN+rVV10 was typically 35 to 45% narrower than by G₀W₀ in our tests."], "values": {"electron_mass_mₑ": 24, "electron_masses_by_direction_mₑ": {"at 13° from a": 11, "at 19° from [110]": 44, "at 19° from the normal to the ab plane": "over 50"}, "electron_density_of_states_mass_mₑ": 9.2, "effective_density_of_conduction_states_at_300_K_per_cm3": 7e+20, "conduction_bottom_at": "zone-boundary point k = (−0.5, 0.5, 0.5)", "distance_to_the_next_conduction_band_eV": 0.06, "hole_mass_mₑ": 4.4, "hole_masses_by_direction_mₑ": {"at 17° from a": 2.1, "at 2° from [110]": 5.0, "normal to the ab plane": "over 50"}, "hole_density_of_states_mass_mₑ": 4.4, "effective_density_of_valence_states_at_300_K_per_cm3": 2.3e+20, "valence_top_at": "Γ", "distance_to_the_next_valence_band_eV": 0.12}, "structure": {"cell": {"a": 5.156, "b": 11.039, "c": 12.09, "alpha": 103.53, "beta": 99.73, "gamma": 102.51}, "sites": [["C", "2i", 0.0262, 0.1832, 0.45], ["C", "2i", 0.0333, 0.5995, 0.8739], ["C", "2i", 0.0435, 0.1316, 0.9035], ["C", "2i", 0.0562, 0.6967, 0.9733], ["C", "2i", 0.0501, 0.8393, 0.3535], ["C", "2i", 0.105, 0.2171, 0.0251], ["C", "2i", 0.1623, 0.4113, 0.2268], ["C", "2i", 0.1766, 0.8688, 0.4833], ["C", "2i", 0.2336, 0.7291, 0.0927], ["C", "2i", 0.2618, 0.8814, 0.2861], ["C", "2i", 0.2894, 0.2223, 0.1243], ["C", "2i", 0.3184, 0.3218, 0.2262], ["H", "2i", 0.0451, 0.2645, 0.6833], ["H", "2i", 0.0637, 0.8434, 0.6438], ["H", "2i", 0.1002, 0.2887, 0.482], ["H", "2i", 0.1117, 0.1122, 0.6595], ["H", "2i", 0.2047, 0.1452, 0.4616], ["H", "2i", 0.261, 0.9733, 0.5212], ["H", "2i", 0.3305, 0.9867, 0.307], ["H", "2i", 0.3504, 0.8268, 0.4938], ["H", "2i", 0.439, 0.8447, 0.3066], ["O", "2i", 0.1422, 0.0457, 0.8635], ["O", "2i", 0.41, 0.6813, 0.1278], ["N", "2i", 0.157, 0.8296, 0.1606], ["Cl", "2i", 0.2178, 0.5364, 0.3495], ["Cl", "2i", 0.2338, 0.4945, 0.8734], ["Cl", "2i", 0.44, 0.6617, 0.6518], ["Cl", "2i", 0.4853, 0.1156, 0.1236]], "relaxed_in": "r²SCAN+rVV10", "starting_structure": "a measured one from the Crystallography Open Database"}, "ground_state": {"method": "r²SCAN+rVV10", "program": "dft", "energy_above_hull_meV_per_atom": 252, "magnetic_order": "none"}, "notes_on_the_results": {"notes": ["Electrons, whose edge lies at the zone-boundary point k = (−0.5, 0.5, 0.5): 11.1 mₑ at 13° from a, 43.6 at 19° from [110] and 75 at 19° from the normal to the ab plane, with a harmonic mean of 23.8. Their density-of-states mass, with all bands and valleys, is 9.16 mₑ. At the edge's own wavevector, the next band lies 0.11 eV higher. Among the states within 0.1 eV of the edge, that vertical distance falls to about 0.06 eV.", "Holes, whose edge lies at Γ: 2.07 mₑ at 17° from a, 4.98 at 2° from [110] and 190 normal to the ab plane, with a harmonic mean of 4.36. Their density-of-states mass, with all bands and valleys, is 4.41 mₑ. At the edge's own wavevector, the next band lies 0.34 eV lower. Among the states within 0.1 eV of the edge, that vertical distance falls to about 0.12 eV."], "on_the_method": {"known_error": "We have no test on crystals of molecules or on bands as narrow as its electrons' and holes', whose masses depend strongly on the functional, and whose real carriers often hop as small polarons."}}, "run_times": {"this_property": ["r²SCAN+rVV10 single point with band energies, 5 runs (56 atoms, 16 k-points): from 8 s (bands at 7 k-points) to 85 s (bands at 320 k-points) on 16 vCPUs, summing to 2.8 min.", "BoltzTraP2, band interpolation and Boltzmann transport (56 atoms, 8 bands, 235 irreducible k-points): 5 s on 4 vCPUs (Intel Xeon).", "Together these used 44 vCPU-minutes."]}}